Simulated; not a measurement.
{"formula": "Li3Y2PaTe6", "space_group": "C2/m", "property": "magnetic ground state among collinear orders", "method": {"name": "r²SCAN+rVV10", "program": "dft", "known_error": "On compounds of Ce, Yb and the actinides in our tests, it told rightly whether a magnet has a net moment or is an antiferromagnet in 29 of 41, and gave moments to 30 of 43 that have no magnetic order. Its competing phases and elements may have used any of our builds. Put on one zero, their energies agreed within 0.13 meV per atom in nine of ten, but about one magnetic run in fifty ended in another state."}, "notes": ["The moments are spins alone, and a site's is that within a sphere whose radius is about 0.4 of its atom's shortest bond.", "The values with spin–orbit coupling rest on a further run, with no atom moved and the spins started along c. All the others leave it out.", "Few compounds of Pa have been made, so a missing competing phase is likelier than usual.", "A partly filled 5f shell has several states in r²SCAN, and a calculation can end in one that is up to 0.1 eV per atom above the lowest, with another gap and another ranking of the magnetic orders. In our tests, r²SCAN's volumes for metals with moments on uranium, plutonium or americium ran from 6% too small to 15% too large.", "The fillings of the 5f orbitals in these states weren't compared, so some of the difference between them may not be a coupling of the spins.", "DFT can miss strong correlation in the 5f bands of protactinium, so the real states at the Fermi level may be quite different.", "r²SCAN+rVV10 can give a metal moments that are too large, or that the real one lacks, and can choose the wrong order."], "caution": "Some of these results are doubtful; see the notes after them.", "values": {"magnetic_order": "antiferromagnetic", "kind_of_order_is_decided_in_this_method": true, "net_moment_μB_per_formula_unit": 0.0, "site_moments_μB": {"Pa": [1.31, -1.31]}, "with_spin_orbit": {"sizes_of_spin_moments_μB": {"Pa": 1.12}}, "without_it_on_the_same_k_points": {"sizes_of_spin_moments_μB": {"Pa": 1.38}}, "list_of_orders": [{"order": "the ground state's order (spins opposed in half of the Pa–Pa pairs at 7.49 Å)", "energy_meV_per_magnetic_atom": -45}, {"order": "spins opposed in 3/4 of the Pa–Pa pairs at 7.49 Å", "energy_meV_per_magnetic_atom": -42}, {"order": "spins opposed in 1/4 of the Pa–Pa pairs at 7.49 Å", "energy_meV_per_magnetic_atom": -10.1}, {"order": "parallel spins", "energy_meV_per_magnetic_atom": 0}]}, "structure": {"cell": {"a": 7.498, "b": 12.965, "c": 7.481, "beta": 109.53}, "sites": [["Li", "2a", 0, 0, 0], ["Li", "4g", 0, 0.3334, 0], ["Y", "4h", 0, 0.1674, 0.5], ["Pa", "2d", 0, 0.5, 0.5], ["Te", "4i", 0.2493, 0, 0.7588], ["Te", "8j", 0.2449, 0.1681, 0.2407]], "relaxed_in": "r²SCAN+rVV10", "starting_structure": "a calculated one from the Alexandria database"}, "ground_state": {"method": "r²SCAN+rVV10", "program": "dft", "energy_above_hull_meV_per_atom": 29}, "notes_on_the_results": {"notes": ["By their coarse meshes of k-points, the list's energies can be several meV off.", "The moments on protactinium are the spins alone, without the orbital moment, which opposes the spin and is usually as large or larger. The real moments on protactinium, and their order, may be quite different, and in many such metals they vanish.", "Spins are opposed in half of the Pa–Pa pairs at 7.49 Å and in none at 8.64 Å. The spins form alternating (010) layers, 6.5 Å apart. With its spins parallel, the net moment is 1.88 μB per formula unit, which counts the spin outside the spheres too.", "This is the lowest state found from seven collinear starts. The list's distances and energies, per Pa, are from rougher runs with fewer k-points, on the structure relaxed from parallel spins. With the two compared states relaxed and with the full k-points, this state lies 44 meV per Pa below parallel spins. The list leaves out further states, from −39 up."]}}